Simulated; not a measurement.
{"formula": "Sb2O5", "space_group": "C2/c", "property": "Seebeck coefficient against doping and temperature", "of": {"carriers": "holes"}, "method": {"name": "Boltzmann equation at a constant relaxation time, on HSE06's bands with spin–orbit coupling", "program": "The DFT code and BoltzTraP2 26.3.1", "known_error": "In our only tests with gaps over 1 eV in r²SCAN, on three oxides and TiCoSb, whose gaps reach 2.2 eV, it fell short of all 14 measured coefficients, typically by a third. Our tests had bands that were fitted to HSE06's levels at fewer k-points."}, "notes": ["Each mass is that of one parabolic band with as many holes and the same conductivity or Seebeck coefficient.", "The values without an axis are for grains of all orientations side by side. In so low a symmetry the axes are the conductivity's principal ones, which are found anew at each doping and temperature.", "While one sign of carrier conducts, the coefficient depends on how the relaxation time changes with energy, and not on its length. The second set of values has scattering in proportion to the density of states, which in doped crystals missed measurements by more, nearly always falling short, and sometimes had the wrong sign.", "Doping only moves the Fermi level in the static crystal's bands, which is crude at 10²¹ per cm³. Phonon drag and polarons are left out, and whether the crystal can be so doped or so heated isn't calculated.", "The remaining notes are on the crystal's structure and ground state.", "The gap in r²SCAN is typically 20 to 30% too narrow, by our tests."], "caution": "Some of these results are doubtful; see the notes after them.", "values": {"net_doping_per_cm3": [1e+18, 1e+19, 1e+20, 1e+21], "seebeck_coefficient_microvolt_per_K": {"300 K": [697, 499, 306, 148], "600 K": [824, 626, 429, 240], "900 K": [879, 680, 482, 287]}, "seebeck_coefficient_with_scattering_by_density_of_states_microvolt_per_K": {"300 K": [609, 411, 216, 48], "600 K": [729, 531, 334, 148], "900 K": [802, 604, 406, 215]}, "seebeck_coefficient_by_axis_microvolt_per_K": {"best conducting": {"300 K": [676, 478, 284, 121], "600 K": [829, 630, 433, 241], "900 K": [873, 674, 476, 280]}, "second": {"300 K": [716, 518, 326, 165], "600 K": [803, 605, 408, 222], "900 K": [867, 668, 470, 277]}, "third": {"300 K": [721, 524, 331, 177], "600 K": [862, 664, 467, 277], "900 K": [913, 714, 516, 320]}}, "conductivity_over_relaxation_time_1e18_per_ohm_m_s": {"300 K": [0.0087, 0.087, 0.84, 6.5], "600 K": [0.0049, 0.049, 0.48, 4.4], "900 K": [0.0035, 0.035, 0.35, 3.3]}, "conductivity_over_relaxation_time_by_axis_1e18_per_ohm_m_s": {"best conducting": {"300 K": [0.013, 0.13, 1.2, 8.3], "600 K": [0.0061, 0.061, 0.61, 5.7], "900 K": [0.0044, 0.044, 0.44, 4.2]}, "second": {"300 K": [0.0099, 0.099, 0.96, 8.3], "600 K": [0.0059, 0.059, 0.58, 5.1], "900 K": [0.004, 0.04, 0.39, 3.7]}, "third": {"300 K": [0.0034, 0.034, 0.34, 2.8], "600 K": [0.0025, 0.025, 0.25, 2.4], "900 K": [0.0022, 0.022, 0.22, 2.1]}}, "fermi_level_below_the_valence_band_top_eV": {"300 K": [-0.15, -0.09, -0.02, 0.05], "600 K": [-0.37, -0.25, -0.13, -0.01], "900 K": [-0.62, -0.44, -0.27, -0.08]}, "conductivity_mass_in_electron_masses": {"300 K": [3.2, 3.2, 3.4, 4.3], "600 K": [5.8, 5.8, 5.9, 6.4], "900 K": [8.0, 8.0, 8.1, 8.4]}, "seebeck_mass_in_electron_masses": {"300 K": [4.8, 4.9, 5.0, 6.0], "600 K": [6.5, 6.5, 6.5, 6.8], "900 K": [6.6, 6.6, 6.6, 6.6]}, "highest_power_factor_over_relaxation_time_1e10_W_per_m_K2_s": {"300 K": 14, "600 K": 25, "900 K": 28}, "doping_at_that_power_factor_per_cm3": {"300 K": 1e+21, "600 K": 1e+21, "900 K": 1e+21}, "seebeck_coefficient_at_that_power_factor_microvolt_per_K": {"300 K": 148, "600 K": 240, "900 K": 287}, "gap_of_these_bands_eV": 2.34}, "structure": {"cell": {"a": 12.697, "b": 4.807, "c": 5.447, "beta": 103.74}, "sites": [["Sb", "8f", 0.1381, 0.241, 0.2805], ["O", "4e", 0, 0.4191, 0.25], ["O", "8f", 0.1029, 0.0848, 0.951], ["O", "8f", 0.2026, 0.4209, 0.6234]], "relaxed_in": "r²SCAN", "starting_structure": "a measured one from the Crystallography Open Database"}, "ground_state": {"method": "r²SCAN", "program": "dft", "energy_above_hull_meV_per_atom": 0, "magnetic_order": "none"}, "notes_on_the_results": {"notes": ["HSE06's levels were calculated at every k-point. A rough fit to them, from r²SCAN's bands, served only to choose the first of those k-points.", "The bands have a gap of 2.34 eV, against a gap of 1.37 eV in r²SCAN with spin–orbit coupling.", "Within 0.3 eV of their top, the valence bands have maxima at a point near k = (0.14, 0, −0.14) (2 valleys), at a point near k = (1, 0.4, 0) (2 valleys, 0.07 eV lower), at the zone-boundary point k = (1, 0, −0.5) (one valley, 0.12 eV lower), at the zone-boundary point k = (1, 0, 0) (one valley, 0.17 eV lower) and further off at other points. Here k is in the reciprocal axes of the conventional cell. Valleys with a barrier of under 15 meV between them count as one. Where two bands cross, the interpolation can make the crossing look like a valley.", "The sums count the calculated bands' states within 1.2 eV of the band edges, with BoltzTraP2's limit on the Fermi function's argument (fd._FD_XMAX) set to 60. For the second set, our script finds the mean squared velocity at each energy in bins of 0.005 meV, on up to eight randomly shifted k-meshes.", "BoltzTraP2 interpolated the bands from 226 k-points that symmetry leaves distinct, and misses further points near the edges by about 1 meV. As a check, the sums were repeated with those further points in the interpolation, with other random shifts. That changes the given tables of Seebeck coefficients and conductivities by 1% or less, with a coefficient's size taken as at least 86 μV/K and at most 500.", "The highest power factor is sought among the dopings of 10¹⁷ to 10²¹ per cm³ that give the coefficient the carriers' own sign, and leave the Fermi level within 0.5 eV of the gap. At 300, 600 and 900 K it is still rising at one of those limits."]}, "run_times": {"this_property": ["r²SCAN+SOC single point with band energies, 5 runs (14 atoms, 60 k-points): from 10 s (bands at 12 k-points) to 25 s (bands at 106 k-points) on 16 vCPUs (AMD EPYC), summing to 81 s.", "Gaussian-process model of a hybrid's correction to the bands, 4 runs: 2 s each on 4 vCPUs (AMD EPYC), summing to 8 s.", "HSE06+SOC single point with band energies, 7 runs (14 atoms, 30 k-points, light settings): from 81 s (bands at 5 k-points) to 24 min (bands at 112 k-points) on 16 vCPUs, summing to 51 min.", "BoltzTraP2, band interpolation and Boltzmann transport, 2 runs (14 atoms, 11 bands): 20 s (250 irreducible k-points) and 22 s (226 irreducible k-points) on 4 vCPUs (AMD EPYC).", "BoltzTraP2, band interpolation and search for valleys (14 atoms, 11 bands, 226 irreducible k-points): 6 s on 4 vCPUs (AMD EPYC).", "Together these used 14 vCPU-hours."]}}